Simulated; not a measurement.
{"formula": "CsTl2CeCl6", "space_group": "P2_1/c", "property": "magnetic ground state among collinear orders", "method": {"name": "r²SCAN+U (U = 1 eV on Ce)", "program": "dft", "known_error": "On oxides and halides of Ce and uranium we have tested it on only two measured magnets, which are too few to give its error."}, "notes": ["The moments are spins alone, and a site's is that within a sphere whose radius is about 0.4 of its atom's shortest bond.", "The values with spin–orbit coupling rest on a further run, with no atom moved and the spins started along c. All the others leave it out. A small change in Ce's spin doesn't show that the coupling matters little.", "This is the lowest state found from seven collinear starts.", "The electrons with a U may settle in several states, and this is the lowest that a search found in this cell. The moment on Ce is the spin alone, without the orbital moment, which opposes the spin and is usually larger.", "In our tests on UO₂, CeO₂ and CeF₃, the gap in r²SCAN+U was about 1 to 3 eV too narrow (against the measured gaps in Chen and Kaltsoyannis, J. Phys. Chem. C 126, 11426, 2022; Lukens et al., Chemical Science, 2023; and Itoh et al., Journal of Luminescence, 2009)."], "caution": "Some of these results are doubtful; see the notes after them.", "structure": {"cell": {"a": 7.559, "b": 8.74, "c": 12.854, "beta": 121.72}, "sites": [["Cs", "2a", 0, 0, 0], ["Tl", "4e", 0.2038, 0.0566, 0.7253], ["Ce", "2d", 0.5, 0, 0.5], ["Cl", "4e", 0.155, 0.1509, 0.4708], ["Cl", "4e", 0.2347, 0.7466, 0.8852], ["Cl", "4e", 0.4306, 0.1092, 0.2791]], "relaxed_in": "r²SCAN+U (U = 1 eV on Ce)", "starting_structure": "a calculated one from the Alexandria database"}, "values": {"magnetic_order": "ferromagnetic", "kind_of_order_is_decided_in_this_method": false, "net_moment_μB_per_formula_unit": 1.0, "magnetisation_T": 0.032, "site_moments_μB": {"Ce": 0.99}, "with_spin_orbit": {"sizes_of_spin_moments_μB": {"Ce": 0.98}, "net_spin_moment_μB_per_formula_unit": 0.99}, "without_it_on_the_same_k_points": {"sizes_of_spin_moments_μB": {"Ce": 0.99}, "net_spin_moment_μB_per_formula_unit": 1.0}}, "ground_state": {"method": "r²SCAN+U", "program": "dft", "energy_above_hull_meV_per_atom": 32}, "notes_on_the_results": {"notes": ["The magnetic order is undecided, since the lowest states are too close to rank with confidence. One of them has opposed spins and no net moment, and the values are for another. The spins lie 7.6 Å or more apart and hardly couple, so they would be paramagnetic at all but the lowest temperatures."]}}